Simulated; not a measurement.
{"formula": "Na4Mn2O5", "space_group": "Fddd", "property": "magnetic ordering temperature, exchange couplings and magnons", "method": {"name": "r²SCAN linear response, with a classical Monte Carlo", "program": "The DFT code and UppASD 6.0.2"}, "notes": ["The spins are turned slightly, with all the electrons free to relax, and the energy is mapped on E = −Σ J e·e over pairs of unit vectors, so a positive J favours parallel spins.", "The magnons are from linear spin-wave theory without anisotropy.", "The response leaves out the U with which the crystal was relaxed.", "The Curie–Weiss temperature is much rougher than an ordering temperature, and can have the wrong sign where couplings compete.", "A coupling's neighbours are the number of such pairs that an atom of its first site has, on average.", "With the same couplings, quantum spins S would have mean-field and Curie–Weiss temperatures (S + 1)/S times as large as these classical ones.", "The remaining notes are on the crystal's structure and ground state.", "In our tests on oxides, the gap in r²SCAN with a U missed measured ones by 0.5 eV on average, and was about as often too wide as too narrow.", "r²SCAN+U can choose the wrong magnetic order, or give one to a crystal that really has none."], "caution": "Some of these results are doubtful; see the notes after them.", "values": {"neel_temperature_K": 142, "mean_field_temperature_K": 457, "curie_weiss_temperature_K": -429, "model_keeps_the_order": true, "magnon_bandwidth_meV": 63, "fastest_magnon_speed_km_per_s": 23, "slowest_magnon_speed_km_per_s": 1.5, "mean_spins_with_what_they_induce_μB": {"Mn": 3.85}, "chief_couplings": [{"pair": "Mn–Mn", "distance_Å": 2.92, "neighbours": 2, "spins": "opposed", "J_meV": -22.5}, {"pair": "Mn–Mn", "distance_Å": 4.14, "neighbours": 1, "spins": "opposed", "J_meV": -68.4}, {"pair": "Mn–Mn", "distance_Å": 5.49, "neighbours": 4, "spins": "parallel", "J_meV": 1.0}, {"pair": "Mn–Mn", "distance_Å": 6.92, "neighbours": 4, "spins": "parallel", "J_meV": 0.08}]}, "structure": {"origin_choice": 2, "cell": {"a": 5.738, "b": 9.353, "c": 19.584}, "sites": [["Na", "32h", 0.1214, 0.3746, 0.4651], ["Mn", "16f", 0.125, 0.3462, 0.125], ["O", "8a", 0.125, 0.125, 0.125], ["O", "16g", 0.125, 0.125, 0.3096], ["O", "16g", 0.125, 0.125, 0.4414]], "relaxed_in": "r²SCAN+U (U = 1.7 eV on Mn)", "starting_structure": "a measured one from the Crystallography Open Database"}, "ground_state": {"method": "r²SCAN+U", "program": "dft", "energy_above_hull_meV_per_atom": 0, "magnetic_order": "antiferromagnetic"}, "notes_on_the_results": {"notes": ["In this calculation it is an insulator.", "All of one atom's couplings add up to: Mn +118 meV. In such a sum each counts as positive where it favours this order. The model fades them out between 7 and 14 Å, and each sum is of the faded ones, though the chief couplings are given whole. In the model, parallel spins lie 114 meV per spin above this order, with the structure held.", "In the model this order is stable against every small turn, so no spiral, canting or other order lies lower.", "In one direction its order has next to no stiffness, since its layers or chains are hardly coupled or since couplings cancel, and a lone layer or chain of such spins never quite orders. So the Monte Carlo's figure is only an estimate: the temperature at which the order spreads across the finite sample that was simulated, or across one of its layers. Whether and where the real crystal orders would depend on its anisotropy and on quantum fluctuations, which are left out.", "The response is on a k-mesh of 81 points, with a smearing of 0.05 eV.", "For Cr, Mn, Fe and Ni, r²SCAN's couplings are usually too strong (judging by Alaei et al., arXiv:2504.15764). Classical spins order too low, which partly hides that in the temperature."]}, "run_times": {"this_property": ["r²SCAN single point (22 atoms, 75 k-points, spin-polarised, light settings): 45 s on 4 vCPUs (AMD EPYC).", "r²SCAN single point with exchange couplings (22 atoms, 81 k-points, spin-polarised): 3.5 min on 16 vCPUs (Intel Xeon).", "UppASD, classical Heisenberg Monte Carlo temperature scan with the model's ground state and spin waves (4 spins and 346 couplings per cell, supercells of some thousands of spins): 3.6 min on 2 vCPUs (AMD EPYC).", "Together these used 66 vCPU-minutes."]}}